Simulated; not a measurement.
{"material": "amorphous SiO₂/largely crystalline HfO₂ with an oxide layer of 50% Dy and 50% Ra", "family": "dipole layers between amorphous silica and largely crystalline hafnia", "design": {"dopant": "Dy", "codopant": "Ra", "share": 50}, "added_cations_1e14_per_cm2": {"Dy": 3.63, "Ra": 3.63}, "method": "Learned potentials made this structure. NEP89 quenched the two films, and PET-MAD relaxed them, and then, with every mass set to 25 u, melted the middle of the stack at 5000 K, held it at 3200 K for 4.5 ps, cooled it to 1400 K in 9 ps and then to 100 K, and relaxed it. r²SCAN in our DFT code at 500 eV (PAW, Γ point, dipole correction) then relaxed it for up to 12 steps, towards 0.12 eV/Å. Atoms tagged 0 stayed where the potentials put them, and those tagged 2 moved as one body. The undoped stacks' and crystalline oxides' values were calculated beforehand in our DFT code, with the same PAW files. A threshold shift is the vacuum step of a blank, which is the same stack with a layer of HfO₂, less this stack's. The learned potential is poor for open 4f shells, so it melted Y in place of Dy, and only the DFT relaxation tells the two apart. There Dy is trivalent, with its 4f electrons held in the core, so their levels are left out of the gap.", "check_against_measurements": "This method missed its check: for six elements, differences between mean shifts were 0.32 V off, where 0.25 was allowed and predicting no change gives 0.44. That supports a large change's direction, and not its size. The other quantities are unchecked. Measured with Dy alone, in other stacks: about −0.25 V from a 1 nm cap, of which an unknown share reached the interface (Van Elshocht et al., Journal of Vacuum Science and Technology B 27, 209, 2009). No measured shift was compared for Ra.", "limits": "There is no silicon channel, gate metal or fixed charge, and the layer was put at the interface by hand. The potentials have no explicit long-range electrostatics. PET-MAD's energies favour large dipoles more than r²SCAN's do, so it probably exaggerates differences between layers. The slab's free faces can set its gap. The melt's height is fixed by an assumed volume for each oxide, which the added thickness mostly repeats.", "note": "This is one small glass. Its step scatters from glass to glass by 0.6 to 1.2 V, depending on the layer, so only the mean of many is a prediction. A state's shares are as our DFT code divides it among the atoms, and another division would give other shares.", "caution": "Some of these results are doubtful; see the notes after them.", "zero_of_the_shifts": "The blank only adds HfO₂ to HfO₂, which should shift nothing, yet its vacuum step lies 0.26 ± 0.05 V from that of the stack with no layer, for an unknown cause. So the zero of these shifts is unsure by about that much, and those from the blank were mostly more negative than the measured ones.", "threshold_shift_of_all_cells_V": {"mean": -0.805, "standard_error": 0.084, "cells": 126, "mean_from_the_stack_with_no_layer": -0.534}, "r2SCAN": {"vacuum_step_hafnia_less_silica_eV": -0.166, "slab_gap_eV": 3.89, "highest_filled_state_shares": {"O": 0.96, "Si": 0.0, "Hf": 0.02, "Ra": 0.01, "Dy": 0.01}, "lowest_empty_state_shares": {"O": 0.6, "Si": 0.04, "Hf": 0.24, "Ra": 0.08, "Dy": 0.03}, "threshold_shift_V": -1.203, "largest_force_left_eV_per_angstrom": 0.821, "dopants": {"Dy": {"effective_coordination_number": 5.26, "oxygen_bond_angstrom": 2.229, "share_of_its_oxygens_on_Si": 0.48, "share_of_its_oxygens_on_Hf": 0.67}, "Ra": {"effective_coordination_number": 6.08, "oxygen_bond_angstrom": 2.813, "share_of_its_oxygens_on_Si": 0.23, "share_of_its_oxygens_on_Hf": 0.81}}, "Si_O_Si_bridges": 43, "oxygens_on_one_Si": 10, "O_O_bonds": 0}, "structure_from_the_learned_potentials": {"cell_angstrom": [10.5, 10.5, 30.0], "elements": "O O Si O O O O Si Si O O Si O O O Si O O Si Si Si O O Si O O O Si O O Si Si O O O O O Si Si O O O Si Si O O Si O O Si O O O O O O O O O Si O Si Si O O O O Si Si O O Si Hf O O O Hf Hf O O O Hf O Hf O Hf Hf O O Hf Hf O O O O Hf O O O O Hf Hf O Hf Hf O O O O O O O O O Hf Hf Hf Hf O O O O O Hf O O Hf O O O O Hf O O O Hf Hf O O O Hf O O O Ra O Ra O O O Dy O O Ra Dy Dy Ra Dy O O O O", "tags": "100010111010110001101101111100110011101101010001000101011110010100001000112212121111212222222122211212122112112211121222122111111112122211221221111111111111111111", "positions_angstrom": [[3.998, 5.285, 14.785], [0.514, 7.755, 8.216], [7.578, 5.099, 6.255], [5.448, 2.96, 7.609], [1.338, 10.038, 13.499], [6.96, 9.418, 6.038], [1.367, 1.988, 12.63], [9.745, 4.837, 13.385], [3.343, 0.093, 9.679], [1.35, 4.02, 5.67], [0.025, 7.75, 12.532], [0.034, 3.964, 6.655], [2.738, 0.379, 11.177], [8.907, 1.06, 13.953], [3.249, 5.728, 5.901], [6.077, 6.374, 8.508], [7.47, 6.648, 5.681], [10.142, 6.245, 10.181], [1.412, 0.389, 12.166], [3.808, 7.034, 6.665], [8.177, 2.178, 12.957], [4.137, 2.754, 13.882], [5.039, 7.69, 5.836], [7.189, 8.576, 11.843], [2.544, 3.826, 11.181], [8.621, 1.809, 11.409], [0.328, 2.607, 10.308], [5.464, 6.156, 11.549], [6.71, 7.757, 7.942], [0.316, 5.029, 7.846], [9.798, 1.311, 10.377], [9.137, 1.404, 15.636], [4.504, 6.445, 8.039], [2.979, 3.756, 7.742], [8.834, 3.527, 13.586], [7.653, 1.769, 16.165], [0.106, 0.136, 11.194], [4.164, 3.02, 8.566], [1.099, 3.217, 11.602], [8.803, 5.819, 12.493], [4.05, 3.232, 5.418], [2.074, 5.889, 9.427], [5.555, 2.891, 6.003], [9.559, 6.927, 11.548], [9.461, 0.794, 8.849], [3.743, 1.508, 8.974], [9.966, 0.881, 7.319], [5.84, 1.626, 10.509], [0.534, 10.145, 7.007], [2.902, 4.169, 6.15], [2.411, 9.718, 8.746], [6.184, 6.185, 10.102], [6.595, 4.036, 5.49], [3.842, 6.184, 11.284], [0.008, 2.388, 7.043], [6.964, 9.848, 10.92], [4.712, 9.783, 9.847], [5.938, 7.538, 12.29], [8.33, 7.822, 11.013], [0.559, 6.25, 8.857], [9.084, 4.483, 6.089], [6.077, 0.19, 9.885], [1.488, 8.949, 7.66], [4.388, 4.117, 9.773], [8.576, 0.774, 6.509], [6.12, 1.372, 5.827], [6.996, 5.216, 7.79], [7.029, 0.372, 6.764], [3.13, 5.106, 10.309], [2.605, 8.134, 6.774], [6.599, 0.377, 8.388], [6.583, 7.89, 6.317], [1.845, 1.794, 19.524], [2.944, 9.006, 20.889], [6.552, 5.483, 24.574], [1.633, 0.235, 22.768], [4.476, 5.671, 16.796], [2.744, 8.982, 23.05], [2.414, 8.957, 17.129], [9.41, 3.734, 22.57], [3.142, 1.884, 20.963], [4.404, 9.269, 17.291], [4.879, 8.702, 19.178], [9.167, 3.71, 20.35], [4.11, 1.985, 24.538], [8.406, 9.143, 17.297], [0.157, 0.232, 24.155], [4.163, 0.236, 22.574], [9.358, 1.985, 24.529], [2.747, 1.985, 23.059], [7.994, 5.482, 23.046], [9.357, 5.488, 24.525], [6.553, 8.978, 24.575], [8.734, 7.516, 18.421], [1.301, 1.983, 24.582], [5.408, 0.229, 24.159], [4.16, 3.732, 22.575], [2.37, 3.292, 18.41], [8.137, 1.931, 20.964], [6.879, 3.73, 22.767], [3.874, 7.235, 20.325], [5.407, 7.23, 24.152], [4.646, 5.935, 18.817], [5.408, 3.731, 24.16], [7.996, 1.982, 23.052], [8.233, 5.541, 20.92], [10.204, 2.52, 15.957], [1.63, 3.733, 22.769], [2.969, 5.423, 20.835], [8.304, 0.064, 18.68], [9.407, 7.232, 22.563], [6.88, 0.231, 22.765], [4.592, 7.584, 16.125], [8.068, 9.025, 20.936], [5.995, 1.84, 17.243], [0.155, 3.733, 24.158], [9.094, 7.444, 20.397], [2.744, 5.485, 23.052], [1.3, 5.485, 24.576], [9.412, 0.237, 22.567], [0.067, 8.785, 20.242], [4.158, 7.23, 22.568], [6.552, 1.979, 24.578], [1.738, 9.203, 19.065], [10.424, 5.406, 14.693], [7.944, 3.649, 18.844], [9.38, 0.321, 20.298], [2.502, 5.564, 17.037], [0.061, 5.018, 19.381], [4.66, 0.611, 16.51], [3.106, 0.249, 18.859], [0.155, 7.232, 24.15], [0.093, 2.21, 20.399], [1.627, 7.233, 22.758], [4.11, 8.981, 24.525], [7.994, 8.982, 23.044], [5.519, 4.074, 14.462], [6.545, 9.136, 16.694], [6.878, 7.232, 22.757], [1.302, 8.98, 24.575], [1.978, 5.198, 19.001], [9.359, 8.983, 24.52], [4.108, 5.485, 24.53], [0.525, 0.313, 18.881], [2.001, 7.024, 14.68], [2.209, 7.217, 19.194], [5.591, 3.891, 20.29], [5.7, 4.834, 12.454], [5.625, 1.58, 19.119], [6.545, 5.596, 15.522], [9.676, 9.287, 13.989], [0.445, 4.447, 12.344], [8.747, 7.955, 15.543], [8.972, 4.996, 16.903], [6.649, 7.709, 14.959], [4.773, 2.737, 11.855], [2.27, 2.102, 15.654], [4.638, 0.152, 20.433], [5.213, 3.585, 16.596], [9.604, 10.381, 16.044], [7.608, 9.022, 13.324], [6.613, 2.424, 13.198]]}, "structure_after_r2SCAN": {"cell_angstrom": [10.5, 10.5, 30.0], "elements": "O O Si O O O O Si Si O O Si O O O Si O O Si Si Si O O Si O O O Si O O Si Si O O O O O Si Si O O O Si Si O O Si O O Si O O O O O O O O O Si O Si Si O O O O Si Si O O Si Hf O O O Hf Hf O O O Hf O Hf O Hf Hf O O Hf Hf O O O O Hf O O O O Hf Hf O Hf Hf O O O O O O O O O Hf Hf Hf Hf O O O O O Hf O O Hf O O O O Hf O O O Hf Hf O O O Hf O O O Ra O Ra O O O Dy O O Ra Dy Dy Ra Dy O O O O", "tags": "100010111010110001101101111100110011101101010001000101011110010100001000112212121111212222222122211212122112112211121222122111111112122211221221111111111111111111", "positions_angstrom": [[4.294, 5.182, 14.726], [0.514, 7.755, 8.216], [7.578, 5.099, 6.255], [5.448, 2.96, 7.609], [1.461, 10.096, 13.503], [6.96, 9.418, 6.038], [1.455, 2.049, 12.565], [9.798, 4.894, 13.188], [3.355, 0.094, 9.68], [1.35, 4.02, 5.67], [0.12, 7.858, 12.363], [0.034, 3.964, 6.655], [2.793, 0.359, 11.178], [9.093, 1.143, 13.803], [3.249, 5.728, 5.901], [6.077, 6.374, 8.508], [7.47, 6.648, 5.681], [10.096, 6.265, 10.117], [1.485, 0.439, 12.171], [3.808, 7.034, 6.665], [8.29, 2.238, 12.862], [4.347, 2.675, 13.886], [5.039, 7.69, 5.836], [7.267, 8.646, 11.798], [2.576, 3.949, 11.252], [8.752, 1.931, 11.304], [0.546, 2.505, 10.158], [5.549, 6.166, 11.542], [6.71, 7.757, 7.942], [0.316, 5.029, 7.846], [9.908, 1.325, 10.337], [9.376, 1.515, 15.472], [4.504, 6.445, 8.039], [2.979, 3.756, 7.742], [8.858, 3.625, 13.492], [7.94, 2.122, 15.946], [0.16, 0.161, 11.213], [4.164, 3.02, 8.566], [1.151, 3.221, 11.491], [8.829, 5.983, 12.447], [4.05, 3.232, 5.418], [2.079, 5.918, 9.436], [5.555, 2.891, 6.003], [9.592, 7.053, 11.458], [9.461, 0.794, 8.849], [3.743, 1.508, 8.974], [9.966, 0.881, 7.319], [5.852, 1.744, 10.391], [0.534, 10.145, 7.007], [2.902, 4.169, 6.15], [2.411, 9.718, 8.746], [6.236, 6.184, 10.079], [6.595, 4.036, 5.49], [3.922, 6.243, 11.259], [0.008, 2.388, 7.043], [6.931, 9.972, 10.985], [4.739, 9.806, 9.824], [6.05, 7.561, 12.253], [8.374, 7.952, 10.874], [0.559, 6.25, 8.857], [9.084, 4.483, 6.089], [6.072, 0.263, 9.891], [1.488, 8.949, 7.66], [4.374, 4.15, 9.742], [8.576, 0.774, 6.509], [6.12, 1.372, 5.827], [6.996, 5.216, 7.79], [7.029, 0.372, 6.764], [3.168, 5.166, 10.322], [2.605, 8.134, 6.774], [6.599, 0.377, 8.388], [6.583, 7.89, 6.317], [1.785, 1.79, 19.392], [3.017, 9.005, 20.626], [6.633, 5.497, 24.347], [1.714, 0.249, 22.541], [4.726, 5.678, 16.703], [2.825, 8.996, 22.823], [2.677, 9.098, 16.824], [9.491, 3.748, 22.343], [3.109, 1.916, 20.776], [4.707, 9.324, 17.048], [5.021, 8.875, 18.961], [9.12, 3.72, 20.07], [4.19, 1.999, 24.312], [8.536, 9.11, 17.09], [0.238, 0.246, 23.928], [4.244, 0.25, 22.347], [9.439, 1.999, 24.303], [2.828, 1.999, 22.832], [8.075, 5.496, 22.819], [9.438, 5.502, 24.299], [6.634, 8.992, 24.348], [8.561, 7.477, 18.237], [1.382, 1.997, 24.355], [5.489, 0.244, 23.932], [4.241, 3.746, 22.348], [2.222, 3.373, 18.365], [8.112, 1.967, 20.756], [6.96, 3.745, 22.54], [4.106, 7.281, 20.045], [5.488, 7.244, 23.926], [5.109, 6.116, 18.662], [5.489, 3.745, 23.933], [8.076, 1.996, 22.825], [8.185, 5.481, 20.687], [10.574, 2.492, 15.781], [1.711, 3.747, 22.542], [3.052, 5.502, 20.567], [8.215, 0.24, 18.347], [9.488, 7.246, 22.336], [6.961, 0.246, 22.538], [4.817, 7.568, 15.896], [8.373, 9.066, 20.666], [6.593, 2.002, 17.48], [0.236, 3.747, 23.931], [9.232, 7.273, 20.087], [2.825, 5.499, 22.826], [1.38, 5.5, 24.349], [9.492, 0.251, 22.34], [0.384, 8.13, 19.658], [4.239, 7.244, 22.342], [6.633, 1.993, 24.352], [1.911, 9.154, 18.766], [10.625, 5.415, 14.406], [7.956, 3.374, 18.492], [9.238, 0.38, 20.086], [2.757, 5.503, 16.95], [-0.023, 5.203, 19.224], [5.237, 0.699, 16.652], [3.066, 0.39, 18.604], [0.236, 7.246, 23.923], [0.018, 2.275, 20.151], [1.708, 7.247, 22.531], [4.191, 8.995, 24.298], [8.075, 8.996, 22.818], [5.799, 3.907, 14.549], [6.758, 9.045, 16.41], [6.959, 7.246, 22.53], [1.382, 8.994, 24.348], [1.95, 5.292, 18.85], [9.44, 8.998, 24.293], [4.189, 5.5, 24.303], [0.486, 0.118, 19.002], [2.252, 7.023, 14.612], [2.636, 7.242, 18.759], [5.579, 4.012, 20.178], [5.818, 4.848, 12.405], [5.721, 1.729, 19.211], [6.808, 5.543, 15.445], [9.83, 9.336, 13.898], [0.234, 4.365, 11.993], [9.011, 7.938, 15.427], [9.158, 4.931, 16.597], [6.878, 7.582, 14.792], [4.899, 2.842, 11.877], [2.73, 2.018, 15.793], [4.603, 0.259, 20.188], [5.442, 3.579, 16.618], [9.667, 10.457, 15.914], [7.766, 9.045, 13.255], [6.738, 2.425, 13.096]]}, "notes_on_the_results": {"known_limit": "Where our DFT code holds a lanthanide's 4f shell in the core, it uses pslibrary's PAW files with an added f projector. That projector was set by agreement with VASP, so a repeat in VASP isn't wholly independent. "}, "run_times": ["melt and quench of 2 cells with the learned potential PET-MAD, 64 runs (162 atoms): 3,016 to 5,166 s each on 4 vCPUs (AMD EPYC, Intel Xeon).", "r²SCAN relaxation in our DFT code, 126 runs (162 atoms): 286 to 3,027 s each on 16 vCPUs (AMD EPYC, Intel Xeon).", "HSE06 single point in our DFT code, 4 runs (162 atoms): 567 to 840 s each on 16 vCPUs (AMD EPYC)."]}